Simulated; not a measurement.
{"formula": "Y3ONS2", "space_group": "C2/m", "property": "point defect", "of": {"defect": "S on N's site"}, "method": {"name": "r²SCAN supercell at one k-point, searched from several starting structures in PBEsol, relaxed in VASP, given its energies by single points in our DFT code, corrected for its size, and set against HSE06's band edges", "program": "VASP 6.6.1 for the supercells' structures, with our DFT code for their energies, our DFT code for the band edges and the permittivity, and pydefect 0.10.1 for the correction", "known_error": "This sort of defect wasn't checked systematically, but donors' levels deeper than 0.1 eV were 0.4 eV from measured ones on average, and anion vacancies' 0.6 eV; formation energies were 0.5 eV off for Schottky and Frenkel pairs, nearly all in halides, and a like calculation of neutral oxygen vacancies was 0.8 eV off. All those tests but the oxygen vacancies' had VASP's energies for the supercells, and not our DFT code's. The cells weren't relaxed again in our DFT code, which would usually change the energies only slightly."}, "notes": ["Charges from +1 to −1 were calculated, in a supercell of 56 atoms whose images lie 9.5 Å apart. There, at one mean-value k-point, away from Γ, VASP relaxed ten defect structures with PBEsol, and then, with r²SCAN, the best at each charge that the defect held. A relaxation stops, often at its first step in the second functional, once it is predicted to gain under 4 meV more in the first or 8 meV in the second, and that gain is counted. One that runs out of steps may have up to 50 meV left. The size correction (after Kumagai and Oba) uses a static permittivity of 12.4 to 14.9 by axis.", "The remaining notes are on the crystal's structure and ground state.", "The gap in r²SCAN is typically 20 to 30% too narrow, by our tests."], "caution": "Some of these results are doubtful; see the notes after them.", "values": {"host_band_gap_eV": 3.24, "stable_charges": [1, 0], "further_charges_may_be_stable": true, "transition_levels": [{"charges": "+1/0", "above_valence_band_eV": 3.16, "below_conduction_band_eV": 0.07, "kind": "shallow donor"}], "formation_energy_with_fermi_level_at_valence_band_top_eV": {"+1": -1.73, "0": 1.44}, "formation_energy_with_fermi_level_in_mid_gap_eV": -0.11, "growth_for_these_energies": {"favours_the_defect": "most", "chemical_potentials_from_elements_at_0_K_eV": {"S": -2.71, "N": -2.09}, "in_equilibrium_with": ["the phases into which the crystal would decompose, in its place", "solid Y₄N₂S₃ from the Materials Project", "solid Y₅S₆ from Alexandria", "solid Y₃S₄ (structure by analogy)"]}, "opposite_growth": {"chemical_potentials_from_elements_at_0_K_eV": {"S": -2.18, "N": -1.03}, "in_equilibrium_with": ["the phases into which the crystal would decompose, in its place", "N₂ gas at 1000 K and 1 bar", "solid Y₄N₂S₃ from the Materials Project", "solid YN from the Materials Project"], "adds_to_formation_energy_eV": 0.54}}, "structure": {"cell": {"a": 15.134, "b": 3.825, "c": 9.522, "beta": 99.54}, "sites": [["Y", "4i", 0.0524, 0, 0.2625], ["Y", "4i", 0.1967, 0, 0.672], ["Y", "4i", 0.3895, 0, 0.0555], ["O", "4i", 0.4599, 0, 0.8613], ["N", "4i", 0.0951, 0, 0.8055], ["S", "4i", 0.2152, 0, 0.1519], ["S", "4i", 0.3648, 0, 0.5302]], "relaxed_in": "r²SCAN", "starting_structure": "a calculated one, made by putting other elements into a structure from the Materials Project or the Crystallography Open Database and relaxing it with the learned potential PET-OMat"}, "ground_state": {"method": "r²SCAN", "program": "our DFT code", "energy_above_hull_meV_per_atom": 7, "magnetic_order": "none"}, "notes_on_the_results": {"notes": ["Aligned by the mean electrostatic potential, HSE06's valence-band top lies 0.49 eV below r²SCAN's, and its conduction-band bottom 0.16 eV above r²SCAN's, whose gap is 2.59 eV with the supercell's settings. Unless it is said below, a deep level stays put while those edges move, so its depth changes by that edge's shift.", "The formation energies and levels are from single points in our DFT code with r²SCAN, at the same k-point, on the structures that VASP relaxed: the perfect cell's and the defect's at a charge of +1. The elements' energies are our DFT code's too, as the chemical potentials are. The structures, the spins, the orbitals that decide which states count and the band masses are VASP's. So are r²SCAN's own gap and band edges above.", "The level (+1/0) is shallow: no deeper state of its electron was found by a search that began in PBEsol, and a hydrogen-like model with a calculated band mass of 1.1 free-electron masses binds it by roughly 0.073 eV.", "At a charge of +1, it has 4 Y at 2.52 to 2.67 Å and 2 O at 3.04 Å, where N had 4 Y at 2.15 to 2.32 Å and 2 O at 2.91 Å, and lies 0.3 Å off the site.", "These energies put the crystal 7 meV per atom above its competing phases of other formulas, which is within the functional's error, so it is taken as level with them, which narrows the chemical potentials' range or fixes them.", "At a charge of −1 the extra electrons spread widely from each of the search's usual starting structures that settled in PBEsol, whose conduction band lies too low. So four distorted starting structures were relaxed again at a k-point where that band lies 0.36 eV higher. None gave a settled structure with those electrons localised in the gap. A DX centre isn't ruled out.", "N₂ and O₂ are taken as no richer than at 1000 K and 1 bar, and all else is at 0 K. With the Fermi level less than 1.73 eV above the valence-band top its energy is below zero, so it would form until it had pushed the Fermi level back. The supercell's shape and volume were held, and the strain around this S reaches its images, so the formation energies may be too high or too low.", "Only the nearest neighbours are listed, so longer bonds may be left out. HSE06 often makes so wide a gap too narrow, by a few tenths of an eV or, in the widest, by over 2 eV, so levels may lie further from one edge or both than is given, and one just inside the true gap may be missed. The edges' error also passes into the formation energies of charged states, and of those with a shallow or localised carrier."]}, "run_times": {"this_property": ["Our DFT code, r²SCAN single point (14 atoms, 36 k-points): 8 s on 4 vCPUs (AMD EPYC).", "Our DFT code, HSE06 single point with band energies (14 atoms, 36 k-points, bands at 3 k-points): 80 s on 16 vCPUs (AMD EPYC).", "Our DFT code, r²SCAN single point with band energies (14 atoms, 81 k-points, bands at 4 k-points): 13 s on 4 vCPUs (AMD EPYC).", "Our DFT code, r²SCAN DFPT Γ-point phonons, permittivity and Born charges with their ground state (14 atoms, 60 k-points, further k-points of its own for the field's response): 60 s on 16 vCPUs (AMD EPYC).", "pydefect, finite-size charge corrections, 9 runs: 2 to 3 s each on 4 vCPUs (AMD EPYC), summing to 26 s.", "Our DFT code, r²SCAN single point, 2 runs (56 atoms, 1 k-point): 43 s (charged cell) and 45 s on 4 vCPUs (Intel Xeon).", "Its runs, timed or not, include those on the perfect crystal, and any on an element, but not those behind its hull of competing phases."]}}